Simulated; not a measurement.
{"formula": "Mg2Mn2Ta2O9", "space_group": "P-3c1", "property": "infrared spectrum", "method": {"name": "r²SCAN+U (U = 1.7 eV on Mn), from the harmonic vibrations at Γ and the Born charges, with those charges from Berry phases, and with the electronic permittivity in HSE06", "program": "dft", "known_error": "In our tests of r²SCAN on 200 measured infrared and Raman lines of 41 crystals, half of the frequencies were within 1.6% and nine in ten within 7%, soft ones worst, but no intensity was compared with a measurement; none of those tests was on a magnet."}, "notes": ["By symmetry, the optical modes are 7A1g + 15Eg, seen in Raman spectra alone; 7A2u + 14Eu, seen in infrared spectra alone; and 7A1u + 8A2g, seen in neither.", "Only a few kinds of bond are examined in naming a mode's motion, so it may also stretch others.", "The lines are at their harmonic, transverse frequencies. Stability away from Γ wasn't calculated. Intensities are areas, averaged over directions and for a mole of the formula as it's written. A relative one has the largest as 100, and is null where symmetry forbids the line. Brackets give the direction of the field that is absorbed. Only the main shares of the kinetic energy are given.", "The values leave out spin–orbit coupling.", "The remaining notes are on the crystal's structure and ground state.", "In our tests on oxides of divalent Mn or Ni, the gap in r²SCAN with a U was mostly too narrow, by up to 1.8 eV.", "r²SCAN+U can choose the wrong magnetic order, or give one to a crystal that really has none."], "caution": "Some of these results are doubtful; see the notes after them.", "values": {"infrared_active_lines": 21, "strongest_line_cm-1": 609, "its_intensity_km_per_mol": 2551, "total_intensity_km_per_mol": 12906, "highest_polar_longitudinal_frequency_cm-1": 794, "lines": [{"frequency_cm-1": 68, "symmetry": "Eu (⊥ c)", "relative_intensity": 0, "raman_active": false, "kinetic_energy": "Ta 57%, Mn 28%"}, {"frequency_cm-1": 68, "symmetry": "Eg", "relative_intensity": null, "raman_active": true, "kinetic_energy": "Ta 64%, O 23%"}, {"frequency_cm-1": 106, "symmetry": "Eg", "relative_intensity": null, "raman_active": true, "kinetic_energy": "Ta 84%"}, {"frequency_cm-1": 112, "symmetry": "A2g", "relative_intensity": null, "raman_active": false, "kinetic_energy": "Ta 80%, O 16%"}, {"frequency_cm-1": 149, "symmetry": "A1g", "relative_intensity": null, "raman_active": true, "kinetic_energy": "Mn 88%"}, {"frequency_cm-1": 155, "symmetry": "A2g", "relative_intensity": null, "raman_active": false, "kinetic_energy": "Mn 89%"}, {"frequency_cm-1": 164, "symmetry": "Eu (⊥ c)", "relative_intensity": 9, "raman_active": false, "kinetic_energy": "Mn 67%"}, {"frequency_cm-1": 168, "symmetry": "A1u", "relative_intensity": null, "raman_active": false, "kinetic_energy": "Mn 56%, O 23%, Ta 18%"}, {"frequency_cm-1": 178, "symmetry": "A2u (∥ c)", "relative_intensity": 2, "raman_active": false, "kinetic_energy": "Mn 36%, Ta 31%, Mg 28%"}, {"frequency_cm-1": 179, "symmetry": "Eu (⊥ c)", "relative_intensity": 0, "raman_active": false, "kinetic_energy": "Mn 63%, Ta 28%"}, {"frequency_cm-1": 190, "symmetry": "Eg", "relative_intensity": null, "raman_active": true, "kinetic_energy": "Mn 72%, O 27%"}, {"frequency_cm-1": 200, "symmetry": "Eg", "relative_intensity": null, "raman_active": true, "kinetic_energy": "Mn 75%, O 21%"}, {"frequency_cm-1": 204, "symmetry": "A1u", "relative_intensity": null, "raman_active": false, "kinetic_energy": "Ta 60%, Mg 30%"}, {"frequency_cm-1": 209, "symmetry": "A1g", "relative_intensity": null, "raman_active": true, "kinetic_energy": "Ta 78%"}, {"frequency_cm-1": 231, "symmetry": "A2g", "relative_intensity": null, "raman_active": false, "kinetic_energy": "Mg 81%"}, {"frequency_cm-1": 240, "symmetry": "Eg", "relative_intensity": null, "raman_active": true, "kinetic_energy": "O 77%"}, {"frequency_cm-1": 243, "symmetry": "Eu (⊥ c)", "relative_intensity": 5, "raman_active": false, "kinetic_energy": "O 84%"}, {"frequency_cm-1": 244, "symmetry": "A2u (∥ c)", "relative_intensity": 46, "raman_active": false, "kinetic_energy": "Mn 39%, O 35%, Mg 23%"}, {"frequency_cm-1": 254, "symmetry": "Eu (⊥ c)", "relative_intensity": 34, "raman_active": false, "kinetic_energy": "O 88%"}, {"frequency_cm-1": 267, "symmetry": "Eg", "relative_intensity": null, "raman_active": true, "kinetic_energy": "O 75%, Mn 21%"}, {"frequency_cm-1": 287, "symmetry": "A1g", "relative_intensity": null, "raman_active": true, "kinetic_energy": "Mg 55%, O 30%"}, {"frequency_cm-1": 293, "symmetry": "A2u (∥ c)", "relative_intensity": 33, "raman_active": false, "kinetic_energy": "O 59%, Mg 32%"}, {"frequency_cm-1": 310, "symmetry": "Eg", "relative_intensity": null, "raman_active": true, "kinetic_energy": "Mg 52%, O 31%, Ta 16%"}, {"frequency_cm-1": 311, "symmetry": "Eu (⊥ c)", "relative_intensity": 1, "raman_active": false, "kinetic_energy": "Mg 53%, O 25%, Ta 22%"}, {"frequency_cm-1": 313, "symmetry": "A1u", "relative_intensity": null, "raman_active": false, "kinetic_energy": "Mg 54%, Mn 25%"}, {"frequency_cm-1": 330, "symmetry": "A2g", "relative_intensity": null, "raman_active": false, "kinetic_energy": "O 95%"}, {"frequency_cm-1": 335, "symmetry": "Eg", "relative_intensity": null, "raman_active": true, "kinetic_energy": "O 85%"}, {"frequency_cm-1": 341, "symmetry": "Eg", "relative_intensity": null, "raman_active": true, "kinetic_energy": "Mg 60%, O 33%"}, {"frequency_cm-1": 344, "symmetry": "Eu (⊥ c)", "relative_intensity": 13, "raman_active": false, "kinetic_energy": "Mg 80%, O 17%"}, {"frequency_cm-1": 349, "symmetry": "A1g", "relative_intensity": null, "raman_active": true, "kinetic_energy": "O 73%, Mg 20%"}, {"frequency_cm-1": 361, "symmetry": "Eu (⊥ c)", "relative_intensity": 22, "raman_active": false, "kinetic_energy": "O 91%"}, {"frequency_cm-1": 361, "symmetry": "A2u (∥ c)", "relative_intensity": 2, "raman_active": false, "kinetic_energy": "O 96%"}, {"frequency_cm-1": 367, "symmetry": "A2g", "relative_intensity": null, "raman_active": false, "kinetic_energy": "O 98%"}, {"frequency_cm-1": 368, "symmetry": "A1u", "relative_intensity": null, "raman_active": false, "kinetic_energy": "O 82%"}, {"frequency_cm-1": 377, "symmetry": "Eg", "relative_intensity": null, "raman_active": true, "kinetic_energy": "O 60%, Mg 29%"}, {"frequency_cm-1": 386, "symmetry": "Eu (⊥ c)", "relative_intensity": 76, "raman_active": false, "kinetic_energy": "O 73%, Mg 20%"}, {"frequency_cm-1": 394, "symmetry": "Eg", "relative_intensity": null, "raman_active": true, "kinetic_energy": "O 74%, Mg 25%"}, {"frequency_cm-1": 401, "symmetry": "Eu (⊥ c)", "relative_intensity": 19, "raman_active": false, "kinetic_energy": "O 82%, Mg 16%"}, {"frequency_cm-1": 418, "symmetry": "A2u (∥ c)", "relative_intensity": 20, "raman_active": false, "kinetic_energy": "O 97%"}, {"frequency_cm-1": 436, "symmetry": "A1g", "relative_intensity": null, "raman_active": true, "kinetic_energy": "O 95%"}, {"frequency_cm-1": 452, "symmetry": "A2g", "relative_intensity": null, "raman_active": false, "kinetic_energy": "O 97%"}, {"frequency_cm-1": 455, "symmetry": "A1u", "relative_intensity": null, "raman_active": false, "kinetic_energy": "O 93%"}, {"frequency_cm-1": 468, "symmetry": "Eu (⊥ c)", "relative_intensity": 42, "raman_active": false, "kinetic_energy": "O 98%", "motion": "stretches Ta–O"}, {"frequency_cm-1": 470, "symmetry": "Eg", "relative_intensity": null, "raman_active": true, "kinetic_energy": "O 98%", "motion": "stretches Ta–O"}, {"frequency_cm-1": 558, "symmetry": "Eg", "relative_intensity": null, "raman_active": true, "kinetic_energy": "O 98%"}, {"frequency_cm-1": 558, "symmetry": "Eu (⊥ c)", "relative_intensity": 0, "raman_active": false, "kinetic_energy": "O 98%"}, {"frequency_cm-1": 573, "symmetry": "A2u (∥ c)", "relative_intensity": 49, "raman_active": false, "kinetic_energy": "O 87%", "motion": "stretches Ta–O"}, {"frequency_cm-1": 605, "symmetry": "Eu (⊥ c)", "relative_intensity": 22, "raman_active": false, "kinetic_energy": "O 94%", "motion": "stretches Ta–O"}, {"frequency_cm-1": 609, "symmetry": "Eu (⊥ c)", "relative_intensity": 100, "raman_active": false, "kinetic_energy": "O 93%", "motion": "stretches Ta–O"}, {"frequency_cm-1": 617, "symmetry": "A1g", "relative_intensity": null, "raman_active": true, "kinetic_energy": "O 97%", "motion": "stretches Ta–O"}, {"frequency_cm-1": 617, "symmetry": "A1u", "relative_intensity": null, "raman_active": false, "kinetic_energy": "O 96%", "motion": "stretches Ta–O"}, {"frequency_cm-1": 634, "symmetry": "Eg", "relative_intensity": null, "raman_active": true, "kinetic_energy": "O 95%", "motion": "stretches Ta–O"}, {"frequency_cm-1": 636, "symmetry": "Eg", "relative_intensity": null, "raman_active": true, "kinetic_energy": "O 94%", "motion": "stretches Ta–O"}, {"frequency_cm-1": 684, "symmetry": "A2g", "relative_intensity": null, "raman_active": false, "kinetic_energy": "O 86%", "motion": "stretches Ta–O"}, {"frequency_cm-1": 756, "symmetry": "A2u (∥ c)", "relative_intensity": 9, "raman_active": false, "kinetic_energy": "O 99%", "motion": "stretches Ta–O"}, {"frequency_cm-1": 794, "symmetry": "A1u", "relative_intensity": null, "raman_active": false, "kinetic_energy": "O 96%", "motion": "stretches Ta–O"}, {"frequency_cm-1": 797, "symmetry": "A2g", "relative_intensity": null, "raman_active": false, "kinetic_energy": "O 97%", "motion": "stretches Ta–O"}, {"frequency_cm-1": 800, "symmetry": "A1g", "relative_intensity": null, "raman_active": true, "kinetic_energy": "O 97%", "motion": "stretches Ta–O"}]}, "structure": {"cell": {"a": 5.226, "c": 14.313}, "sites": [["Mg", "4d", "1/3", "2/3", 0.1907], ["Mn", "4d", "1/3", "2/3", 0.4794], ["Ta", "4c", 0, 0, 0.1456], ["O", "6f", 0.288, 0, 0.25], ["O", "12g", 0.0359, 0.3442, 0.5882]], "relaxed_in": "r²SCAN+U (U = 1.7 eV on Mn)", "starting_structure": "a calculated one from the Materials Project"}, "ground_state": {"method": "r²SCAN+U", "program": "dft", "energy_above_hull_meV_per_atom": 0, "magnetic_order": "antiferromagnetic"}, "notes_on_the_results": {"notes": ["Those differ slightly, which adds to the error of any difference between the runs, and can by itself fail a check.", "The field's k-mesh was a little too coarse. So HSE06's response is corrected by half of the change that PBEsol+U shows from that mesh to a converged one, since HSE06's electronic permittivity changed by about that share in our tests. Uncorrected, the mean electronic permittivity is 3.91. In our tests HSE06's electronic permittivity was 5% below the measured one in MnO, and 7 to 25% below PBEsol+U's in four oxides.", "The Born charges, as means over directions and each element's atoms, are 2.17 for Mg, 2.63 for Mn, 5.45 for Ta and −2.28 for O. A line's dipole needn't follow from the mean Born charges, since their principal values run from −3.82 to −1.37 for O."]}, "run_times": {"this_property": ["r²SCAN+U finite-difference Γ-point phonons with their ground state (30 atoms, 36 k-points, spin-polarised): 11 min on 16 vCPUs (Intel Xeon).", "r²SCAN+U single point with Berry-phase polarisation (30 atoms, 50 k-points, spin-polarised): 44 s on 4 vCPUs (Intel Xeon).", "r²SCAN+U single point with Berry-phase polarisation, 15 runs (30 atoms, 50 k-points, spin-polarised): 21 to 79 s each on 16 vCPUs (Intel Xeon), summing to 8.5 min.", "HSE06 single point (30 atoms, 9 k-points, spin-polarised): 53 s on 16 vCPUs (Intel Xeon).", "HSE06 DFPT permittivity and Born charges with their ground state (30 atoms, 9 k-points, spin-polarised): 6.0 min on 32 vCPUs (AMD EPYC).", "PBEsol+U single point (30 atoms, 36 k-points, spin-polarised): 20 s on 4 vCPUs (AMD EPYC).", "PBEsol+U single point (30 atoms, 144 k-points, spin-polarised): 27 s on 16 vCPUs (Intel Xeon).", "PBEsol+U single point with band energies, 2 runs (30 atoms, 144 k-points, spin-polarised): 38 s (bands at 16 k-points) and 46 s (bands at 49 k-points) on 16 vCPUs (Intel Xeon).", "PBEsol+U DFPT permittivity and Born charges with their ground state (30 atoms, 9 k-points, spin-polarised): 51 s on 16 vCPUs (Intel Xeon).", "PBEsol+U DFPT permittivity and Born charges with their ground state (30 atoms, 36 k-points, further k-points of its own for the field's response, spin-polarised): 62 s on 16 vCPUs (Intel Xeon).", "Together these used 9.7 vCPU-hours."]}}